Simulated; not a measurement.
{"title": "A matched pair for the selective deposition of Si: SiCl₄, with no inhibitor, on Cl-terminated Si and on SiO₂", "precursor": "SiCl₄ [silicon tetrachloride]", "series": ["Selective deposition: SiCl₄ [silicon tetrachloride], with no inhibitor, on two surfaces. The first is each member in turn, and the second is amorphous SiO₂ with 4.1 OH per nm²", "Selective deposition: each precursor, with no inhibitor, on two surfaces. The first is Si(100)-(2×1), with one Cl on each dimer atom, and the second is amorphous SiO₂ with 4.1 OH per nm²"], "method": "Plane-wave PAW DFT, on periodic slabs. Learned potentials quenched any glass and proposed the poses and paths, and r²SCAN+rVV10 refined the lowest, so it gives the structures, bond lengths and charges. The other functionals' energies are single points on those structures, with hybrids only where the slab has a gap. A lower pose or path may exist, and only a few sorts of first reaction were searched.", "known_errors": "Such calculations failed our test of whether they predict a measured selectivity. A kinetic rule, which we fixed beforehand, turned their energies into a call of growth on one surface, on the other, or with no selectivity. It was right for 22 of 50 published cases (44%), where always saying “no selectivity” is right for 25. Of the 25 selective cases it got 6 and had 3 backwards, and it called 9 of the other 25 selective. Where all the functionals agreed it was right for 19 of 38. On 24 further cases it got 11, as does that same guess. This tests the slabs, the energies and that rule together, and says nothing of any one energy's accuracy. The simpler comparisons of rates that are given here weren't tested themselves, and neither they nor the methods' agreement should be read as a forecast of whether or where a film grows. Each surface is one small, ideal patch, which is taken to stay as it is. A rate is that of the most reactive site that was found, however scarce, so a face with few such sites can seem as reactive as one with many. Steps, grain boundaries, dirt, later reactions, the precursor's decomposition in the gas and the growth of nuclei are left out, so a ratio of first steps' rates isn't a film's selectivity. This method's transition states missed our check against measurements: r²SCAN+rVV10 put 18 of 19, mostly of small molecules on silicon and metals, lower against the gas than experiments do, and was off by 0.38 eV on average (76% of their mean size, or 3.7 decades in a rate at 250 °C), and rev-vdW-DF2 by 0.30 eV (59%). A second check judged r²SCAN+rVV10's mean errors by pass marks that we fixed beforehand. Its measurements are mostly of small molecules, and its desorptions mostly of weakly bound ones, near 200 K. The 55 free-energy barriers to desorption from metals were 22% off, mostly too high, which passes, but is no better than guessing one value for all (rev-vdW-DF2 was 30% off, mostly too low, and misses). Without Au and Ag r²SCAN+rVV10's error is 32%, which would miss. The 31 on bare oxides and graphite were 18% off, which passes (rev-vdW-DF2 was 29% off, and misses). The 20 prefactors of desorption were 1.5 decades off, mostly too high, which only just passes, but is no better than guessing one value for all. The 16 free-energy barriers to a first reaction on metals were 26% off, mostly too low, which misses (rev-vdW-DF2 was 26% off, mostly too low, and misses). The 14 free-energy barriers to a layer's decomposition on metals were 51% off, mostly too high, which misses, and is no better than guessing one value for all (rev-vdW-DF2 was 50% off, and misses). The worst was four times too high, in a perfect layer that left its fragments no free site, and 3 more layers gave no value. The 10 chances that a precursor reacts at a collision were 4.2 decades off, too high in 8, which misses, and is no better than guessing one value for all (rev-vdW-DF2 was 4.0 decades off, too high in 8, and misses). About half of those references are our estimates from the dose that saturates a face, whereas the calculation is for its best site. The 12 chances that H₂ or CH₄ reacts at a collision with a metal were 1.6 decades off, too high in 12, which passes (rev-vdW-DF2 was 1.0 decades off, too high in 10, and passes). The 43 full layers' densities were 27% off, which misses. On metals the outcome was right for 42 of 43 molecules that react on heating, and 18 of 27 that leave whole, which misses. Another 5 of its slowest cases hadn't ended. No rate was checked for a precursor of Mo, Ru or Hf, on a native oxide, or for any precursor on a layer. The SiO₂ slab isn't in its lowest form. The values here count from the slab as it was prepared, unless they say otherwise.", "definitions": "Energies are electronic ones, in eV, with no zero-point term. A binding energy, a top and a reaction energy count from the surface and the molecule apart, and are negative where they lie lower. A reaction's top is its highest saddle, or what stands in for one, and its products may lie higher still. Its barrier is that top above the whole molecule's bound state, as it's given. No barrier was searched between that state and the gas or a path's start, so the desorption barrier is taken as the binding's size. A reaction's values are those of the site where its path was followed, and its product may lie lower at another. A table of the fastest reaction's rates takes each method's own fastest at each temperature. A star marks what is bound to the surface, and ·H a molecule or ligand that has taken up a hydrogen.", "rates": {"about": "Rates are by transition-state theory, from each named method's energies on r²SCAN+rVV10's structures, with a value for each temperature. The spread is the range of the methods' logarithms. rev-vdW-DF2 and optB88-vdW are close kin, so their agreement shows little. Gases are ideal, with their translation, rigid rotation, symmetry number and spin. Calculated vibrations are r²SCAN+rVV10's harmonic ones, of the whole molecule and of the surface's light atoms that it engages. A small imaginary one counts as real, and any under 50 cm⁻¹ is raised to that. Every site is taken to cover 0.2 nm², to match the calculated one, to ignore its neighbours and to trap each molecule that strikes it while it's empty. Desorption follows from that by detailed balance. “At once” marks a constant over kT/h, about 10¹³ s⁻¹, where this theory fails and no spread is given. A reaction's rate is how fast an unreacted site is converted for good, if that were its only reaction. A product can fall back until its by-product leaves, or until a further step uses it up, which is assumed to take a second. Only the time that a site spends unreacted is counted, so a rate can exceed that step's. The rate includes the wait for a molecule, so it can't exceed the collisions, and methods that all reach that limit may still differ on the barrier. Tunnelling, other conformers and a weakly bound molecule's free gliding are left out, so the spread isn't the whole error. These are single steps on an ideal face, and not rates of growth.", "celsius": [400, 500, 600], "pressures_Pa": {"precursor": 10}}, "surfaces": {"Cl-terminated Si": {"is": "Si(100)-(2×1), with one Cl on each dimer atom", "slab's_band_edges_from_the_vacuum_eV": {"r²SCAN+rVV10": {"highest_filled": -6.22, "lowest_empty": -4.71}, "HSE06-D3(BJ)": {"highest_filled": -6.55, "lowest_empty": -4.6}}}, "SiO₂": {"is": "amorphous SiO₂ with 4.1 OH per nm²", "note": "This is one patch of 1.5 nm² of one glass, whose sites differ from each other and from other patches'. It has strained small rings, and hollows about 5 Å deep.", "its_form_here": "These are the values of another form of the surface, 0.02 eV below the prepared one in r²SCAN+rVV10, to which it relaxed once a molecule was taken off.", "slab's_band_edges_from_the_vacuum_eV": {"r²SCAN+rVV10": {"highest_filled": -7.93, "lowest_empty": -1.73}, "HSE06-D3(BJ)": {"highest_filled": -8.87, "lowest_empty": -1.55}}}}, "precursor_on_the_clean_surfaces": {"Cl-terminated Si": {"cell": "1.18 nm², 80 atoms before the gas, 2×2 k-points and 510 eV", "whole_molecule": {"held_by": "no bond or hydrogen bond, going by distances", "shortest_distances_Å": {"its Cl to the face's Cl": 3.57}, "binding_energy_eV": {"r²SCAN+rVV10": -0.28, "rev-vdW-DF2": -0.26, "optB88-vdW": -0.38, "HSE06-D3(BJ)": -0.36, "ωB97M-V": -0.32, "spread": "0.12 eV (43%)"}, "vibrations": "calculated", "desorption": {"log10_rate_constant_per_second": {"r²SCAN+rVV10": ["at once", "at once", "at once"], "rev-vdW-DF2": ["at once", "at once", "at once"], "optB88-vdW": ["at once", "at once", "at once"], "HSE06-D3(BJ)": ["at once", "at once", "at once"], "ωB97M-V": ["at once", "at once", "at once"]}}}, "fastest_reaction_by_r²SCAN+rVV10_at_500_C": {"equation": "SiCl₄ → SiCl₃* + Cl*, opening one of the face's Si–Si bonds", "doubts": ["Some of these results are doubtful; see the notes after them."], "sort": "scission of its Si–Cl bond", "lengths_at_its_top_Å": {"Si–Cl, parting": 2.17, "Si–Si, parting": 3.39, "Si–Si, forming": 2.92, "Cl–Si, forming": 2.42}, "barrier_eV": {"r²SCAN+rVV10": 3.87, "rev-vdW-DF2": 3.55, "optB88-vdW": 3.57, "HSE06-D3(BJ)": 3.78, "spread": "0.32 eV (8%)"}, "top_eV": {"r²SCAN+rVV10": 3.59, "rev-vdW-DF2": 3.29, "optB88-vdW": 3.18, "HSE06-D3(BJ)": 3.43, "spread": "0.41 eV (11%)"}, "reaction_energy_eV": {"r²SCAN+rVV10": 1.89, "rev-vdW-DF2": 1.77, "optB88-vdW": 1.63, "HSE06-D3(BJ)": 1.7, "spread": "0.26 eV (14%)"}, "vibrations": "calculated", "log10_prefactor_per_second_at_500_C": 12.1, "notes_on_the_results": {"doubts": ["By r²SCAN+rVV10 at 500 °C its product mostly falls back, so its rate rests on the assumed further step, and would be higher if that is quicker.", "Its reaction energy is that of a lower form of the product, to which no way was calculated."]}}, "log10_rate_of_the_fastest_reaction_per_site_per_second": {"r²SCAN+rVV10": [-27.6, -25.6, -24.0], "rev-vdW-DF2": [-26.6, -24.7, -23.3], "optB88-vdW": [-25.5, -23.8, -22.5], "HSE06-D3(BJ)": [-26.2, -24.3, -22.9], "spread": [2.1, 1.8, 1.5]}}, "SiO₂": {"cell": "1.45 nm², 101 atoms before the gas, 1×1 k-points and 540 eV", "whole_molecule": {"held_by": "1 hydrogen bond between its Cl and the face's H", "shortest_distances_Å": {"its Cl to the face's H": 2.3}, "bader_charge_of_the_bound_molecule_e": 0.03, "binding_energy_eV": {"r²SCAN+rVV10": -0.59, "rev-vdW-DF2": -0.54, "optB88-vdW": -0.79, "HSE06-D3(BJ)": -0.75, "ωB97M-V": -0.62, "spread": "0.25 eV (42%)"}, "vibrations": "calculated", "desorption": {"log10_prefactor_per_second_at_500_C": 15.3, "log10_rate_constant_per_second": {"r²SCAN+rVV10": [12.2, 12.6, 12.9], "rev-vdW-DF2": [12.5, 12.9, 13.1], "optB88-vdW": [10.7, 11.3, 11.7], "HSE06-D3(BJ)": [10.9, 11.5, 11.9], "ωB97M-V": [11.9, 12.4, 12.7], "spread": [1.8, 1.6, 1.4]}}}, "fastest_reaction_by_r²SCAN+rVV10_at_500_C": {"equation": "O–H* + SiCl₄ → O–SiCl₃* + HCl", "doubts": ["Some of these results are doubtful; see the notes after them."], "sort": "exchange of its Cl with the face's O–H", "lengths_at_its_top_Å": {"O–H, parting": 1.02, "Si–Cl, parting": 2.8, "H–Cl, forming": 2.19, "Si–O, forming": 1.76}, "barrier_eV": {"r²SCAN+rVV10": 1.0, "rev-vdW-DF2": 1.06, "optB88-vdW": 1.14, "HSE06-D3(BJ)": 1.16, "ωB97M-V": 1.05, "spread": "0.16 eV (16%)"}, "top_eV": {"r²SCAN+rVV10": 0.42, "rev-vdW-DF2": 0.51, "optB88-vdW": 0.36, "HSE06-D3(BJ)": 0.41, "ωB97M-V": 0.43, "spread": "0.15 eV (36%)"}, "desorption_barrier_of_the_by_product_eV": {"r²SCAN+rVV10": 0.32, "rev-vdW-DF2": 0.27, "optB88-vdW": 0.32, "HSE06-D3(BJ)": 0.32, "ωB97M-V": 0.25, "spread": "0.07 eV (22%)"}, "vibrations": "calculated", "log10_prefactor_per_second_at_500_C": 10.6, "notes_on_the_results": {"doubts": ["An approximate top stands in for its transition state, so its rate is rough.", "Its top is a saddle that a separate search of ours found, and wasn't converged again here."]}}, "log10_rate_of_the_fastest_reaction_per_site_per_second": {"r²SCAN+rVV10": [-4.4, -3.9, -3.5], "rev-vdW-DF2": [-5.1, -4.5, -4.1], "optB88-vdW": [-3.9, -3.5, -3.2], "HSE06-D3(BJ)": [-4.3, -3.8, -3.5], "ωB97M-V": [-4.5, -4.0, -3.6], "spread": [1.2, 1.0, 0.9]}}}, "comparison": {"about": "These are calculated steps on ideal slabs, and no forecast of whether or where a film grows, even where the methods agree. A rule that we built on such steps called 22 of 50 published cases of selective deposition rightly (44%), where always saying “no selectivity” gets 25. What follows comes from the same states as the rates above. The precursor's uptake is how often an empty site gains it for at least a second. Where the bound molecule stays that long, every collision is assumed to count, less any that a calculated saddle before that state turns back. Otherwise it's the collisions times the chance of its likeliest reaction that leaves its central atom there. It has a range where a product can fall back or carry that atom off, or where the whole molecule, if it ignored its neighbours, would fill most sites but leaves within a second, as the further step that uses that state up takes a second or no time. Where r²SCAN+rVV10 has a by-product leave within that second, its calculated exit is the further step, and gives no range.", "log10_of_the_precursor's_uptake_on_Cl-terminated Si_over_that_on_SiO₂": {"r²SCAN+rVV10": [-23.2, "-21.7 to -19.4", "-20.5 to -17.0"], "rev-vdW-DF2": ["-21.5 to -19.6", "-20.2 to -16.8", "-19.2 to -14.7"], "optB88-vdW": ["-21.6 to -19.9", "-20.3 to -17.2", "-19.3 to -15.0"], "HSE06-D3(BJ)": [-21.9, "-20.5 to -18.4", "-19.5 to -16.1"], "spread": [3.6, 2.6, 2.3]}, "at_500_C": "By r²SCAN+rVV10, on Cl-terminated Si the precursor is taken up by reacting (SiCl₄ → SiCl₃* + Cl*, opening one of the face's Si–Si bonds), at under 10^-10 s⁻¹. On SiO₂ the precursor is taken up by reacting (O–H* + SiCl₄ → O–SiCl₃* + HCl), at very roughly 10^-4 s⁻¹. On SiO₂ the top is approximate, so the rate is rough. Its calculated uptake is at least tenfold faster on SiO₂ by all 4 methods. It's under 10^-4 s⁻¹ on both by rev-vdW-DF2."}, "run_times": {"about": "Measured hours of all the calculations that this pair draws on, most of which other records share. A card is a GPU.", "programs": ["dft", "dft", "PET-MAD-S 1.6.0", "simple-dftd3 1.7"], "r²SCAN+rVV10": {"core_hours": 64.05}, "rev-vdW-DF2": {"core_hours": 5.62}, "optB88-vdW": {"core_hours": 3.79}, "HSE06-D3(BJ)": {"core_hours": 14.63, "card_hours": 0.03}, "ωB97M-V": {"core_hours": 33.94, "card_hours": 0.07}, "searches, and other runs": {"core_hours": 49.65, "card_hours": 0.06}}}